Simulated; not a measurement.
{"material": "amorphous In₅₁Zn₃₉W₁₀ oxide", "family": "amorphous oxide semiconductors", "design": {"base": "In", "second": "Zn", "second_percent": 39, "third": "W", "third_percent": 10, "fourth": null, "fourth_percent": 0}, "nominal_atomic_percent": {"In": 20.77, "O": 59.27, "W": 4.07, "Zn": 15.89}, "method": "One cell of this glass, which learned potentials quenched from the melt and DFT then relaxed. One cell's values scatter about the glass's. Springs kept the hot anions from pairing. So fast a quench leaves more disorder than a real glass has, and the composition may really crystallise or unmix. VASP then calculated the cells in r²SCAN+rVV10 at one k-point, without spin. A cell counts as relaxed if no force is over 0.15 eV/Å. A learned potential proposes how the ions follow a strain or a field, and directions in which it slides are pinned. That can leave one cell's modulus a fifth too high. The moduli are Voigt's averages, an upper bound. Neighbours are counted within 1.32 times the cation's usual distance to its three nearest anions, and their means are over the cations. The mean bond length averages each kind of bond's median. The formation energy is from the elements' crystals and molecules, whose runs had their own cutoff and k-meshes, with no correction. The electrons' responses are plain r²SCAN's. ε∞ is from our DFT code, by perturbation theory on a 3×3×3 mesh, with the cells as VASP had relaxed them. The ions' part of κ is VASP's, with Born charges from a finite field at one k-point. The spectrum is VASP's, of independent electrons on a 3×3×3 mesh, with the empty bands raised by HSE06's shift. Tauc's line is fitted where α is 30,000 to 200,000 per cm, and no gap is given where it ends well below the cells' lowest transitions. The index is at 633 nm, from our DFT code's ε∞, with that spectrum's dispersion.", "check_against_measurements": {"summary": "Against measurements on dense films and bulk glasses of oxides and oxynitrides, this method's mean error, and its root-mean-square error in a change, were: density 1% low and 5% (45 cases); Young's modulus 18% low and 21% (29 cases); index 1% high and 3% (34 cases); dielectric constant κ 3% low and 37% (76 cases); Tauc gap 13% low and 23% (31 cases, and 1 with no value). Over amorphous materials of all sorts, they were 1% high and 2% for 50 bond lengths, and 1% high and 13% for 53 coordination numbers. No formation energy or thermal conductivity was compared. Those cases had ε∞ from VASP's finite field at one k-point, so the index and κ with our DFT code's ε∞ haven't been compared with measurements.", "properties": {"density": {"bar": "met", "least_change_taken_as_resolved": "12%"}, "Young's modulus": {"bar": "missed, with an error in a change of 21% (23% among films), against a bar of 11% and 64% for predicting no change", "least_change_taken_as_resolved": "26%"}, "refractive index": {"bar": "missed, with an error in a change of 4.1% among films, against a bar of 3.5% and 19% for predicting no change", "least_change_taken_as_resolved": "7%"}, "dielectric constant κ": {"bar": "missed, with an error in a change of 37% (45% among films), against a bar of 15% and 90% for predicting no change", "least_change_taken_as_resolved": "57%"}, "mean bond length": {"bar": "missed, with an error in a change of 2.7% among films, against a bar of 2% and 22% for predicting no change", "least_change_taken_as_resolved": "4%"}, "mean coordination number": {"bar": "missed, with an error in a change of 13% (15% among films), against a bar of 10% and 69% for predicting no change", "least_change_taken_as_resolved": "17%"}}}, "atoms_in_the_cell": {"In": 22, "O": 61, "W": 4, "Zn": 16}, "density_g_per_cm3": 6.383, "youngs_modulus_gpa": 87.197, "mean_coordination": 5.071, "mean_bond_length_angstrom": 2.076, "formation_energy_ev_per_atom": -1.762, "static_dielectric_constant": 14.493, "refractive_index": 2.124, "bulk_modulus_gpa": 84.969, "shear_modulus_gpa": 32.807, "electronic_dielectric_constant": 4.267, "hse06_gap_between_levels_at_gamma_ev": 2.594, "failures": [], "structure_from_the_learned_potential": {"cubic_cell_side_angstrom": 11.154, "positions_angstrom": {"In": [[0.251, 10.355, 8.626], [8.516, 4.51, 8.43], [4.634, 5.293, 4.646], [4.125, 0.538, 8.055], [4.714, 8.384, 1.838], [1.748, 10.141, 5.728], [1.053, 4.828, 8.163], [3.15, 2.506, 5.73], [0.794, 4.798, 4.979], [2.288, 9.266, 10.718], [10.564, 2.304, 6.646], [10.513, 7.142, 10.58], [5.765, 1.599, 0.27], [10.33, 7.327, 6.052], [2.806, 0.228, 2.615], [8.64, 4.369, 5.006], [6.783, 6.715, 6.696], [8.434, 4.235, 0.436], [7.49, 7.316, 0.421], [6.864, 10.345, 6.65], [2.498, 1.331, 10.723], [3.23, 3.272, 2.525]], "O": [[0.096, 9.279, 6.781], [4.435, 1.232, 9.931], [10.444, 4.295, 1.302], [7.339, 0.484, 10.499], [8.449, 3.087, 6.693], [11.08, 0.53, 5.383], [4.329, 9.418, 11.152], [6.505, 1.176, 2.189], [7.543, 2.779, 4.137], [4.902, 4.492, 9.715], [8.085, 5.802, 1.897], [5.869, 0.933, 6.839], [6.158, 7.293, 8.737], [3.924, 1.608, 3.954], [0.702, 5.742, 9.983], [1.57, 10.916, 0.826], [3.814, 2.837, 7.927], [10.097, 5.808, 4.408], [9.061, 8.654, 11.01], [8.607, 3.018, 9.971], [4.698, 6.153, 6.604], [3.443, 7.952, 9.179], [2.236, 10.904, 9.225], [6.429, 3.578, 0.704], [5.287, 9.837, 8.366], [3.141, 8.694, 6.143], [2.375, 8.32, 1.593], [5.022, 4.486, 2.741], [8.812, 6.205, 7.056], [0.794, 2.535, 10.771], [9.89, 1.163, 2.237], [6.759, 9.134, 10.555], [0.522, 8.698, 9.836], [6.318, 8.589, 5.717], [4.975, 3.607, 5.918], [8.298, 10.036, 8.294], [6.961, 5.665, 4.821], [9.031, 8.712, 5.167], [0.852, 7.504, 4.133], [1.622, 9.981, 3.646], [10.566, 0.978, 8.206], [5.381, 6.956, 0.28], [8.683, 5.972, 10.295], [4.729, 7.142, 3.587], [10.494, 3.225, 4.681], [2.688, 4.355, 4.322], [0.88, 6.237, 6.587], [2.804, 0.573, 6.47], [3.779, 1.584, 1.261], [7.359, 10.962, 4.53], [2.919, 4.484, 0.883], [4.441, 9.999, 3.25], [9.933, 10.962, 10.503], [3.015, 5.404, 8.111], [0.004, 7.07, 1.528], [10.496, 3.771, 8.243], [1.361, 3.336, 6.523], [6.909, 8.308, 2.336], [6.513, 4.697, 7.723], [1.437, 2.027, 2.695], [10.541, 9.456, 2.403]], "W": [[8.285, 10.21, 10.086], [5.13, 8.49, 9.563], [0.844, 8.415, 2.639], [4.639, 4.457, 7.982]], "Zn": [[6.651, 2.532, 6.063], [10.745, 10.905, 1.134], [4.798, 5.013, 0.494], [11.083, 1.57, 3.799], [6.397, 3.194, 2.675], [9.966, 10.243, 5.425], [2.988, 7.161, 7.208], [10.333, 2.254, 9.644], [5.54, 0.425, 3.717], [11.135, 2.51, 1.43], [4.495, 8.635, 4.829], [6.697, 6.494, 3.133], [7.539, 9.064, 3.97], [1.175, 4.586, 0.226], [9.996, 5.815, 2.478], [8.204, 1.117, 3.197]]}}, "structure_relaxed_by_dft": {"cubic_cell_side_angstrom": 11.118, "positions_angstrom": {"In": [[0.229, 10.324, 8.59], [8.479, 4.49, 8.411], [4.592, 5.299, 4.647], [4.1, 0.505, 8.013], [4.685, 8.374, 1.843], [1.702, 10.115, 5.709], [1.051, 4.779, 8.152], [3.136, 2.497, 5.708], [0.792, 4.814, 4.965], [2.283, 9.228, 10.673], [10.513, 2.298, 6.607], [10.473, 7.128, 10.54], [5.76, 1.607, 0.254], [10.292, 7.316, 6.059], [2.83, 0.234, 2.6], [8.599, 4.368, 4.984], [6.751, 6.703, 6.682], [8.416, 4.224, 0.45], [7.476, 7.305, 0.441], [6.869, 10.308, 6.639], [2.5, 1.326, 10.669], [3.228, 3.275, 2.515]], "O": [[0.061, 9.244, 6.749], [4.442, 1.2, 9.884], [10.422, 4.282, 1.308], [7.325, 0.495, 10.434], [8.413, 3.07, 6.659], [11.035, 0.522, 5.343], [4.332, 9.412, 0.001], [6.498, 1.156, 2.171], [7.526, 2.77, 4.108], [4.872, 4.459, 9.71], [8.063, 5.777, 1.905], [5.815, 0.907, 6.755], [6.149, 7.239, 8.726], [3.934, 1.617, 3.934], [0.685, 5.722, 9.948], [1.581, 10.872, 0.828], [3.788, 2.807, 7.902], [10.052, 5.816, 4.414], [9.047, 8.655, 11.02], [8.566, 3.004, 9.956], [4.668, 6.14, 6.61], [3.427, 7.926, 9.164], [2.22, 10.867, 9.173], [6.411, 3.58, 0.698], [5.279, 9.786, 8.32], [3.105, 8.692, 6.152], [2.393, 8.264, 1.572], [5.02, 4.512, 2.73], [8.776, 6.193, 7.058], [0.806, 2.541, 10.696], [9.885, 1.148, 2.218], [6.757, 9.105, 10.508], [0.515, 8.666, 9.784], [6.29, 8.568, 5.696], [4.942, 3.607, 5.89], [8.309, 9.974, 8.255], [6.919, 5.65, 4.815], [8.991, 8.657, 5.136], [0.905, 7.421, 4.132], [1.667, 9.917, 3.626], [10.498, 0.968, 8.153], [5.363, 6.953, 0.277], [8.649, 5.963, 10.266], [4.67, 7.136, 3.586], [10.46, 3.238, 4.654], [2.668, 4.36, 4.29], [0.879, 6.225, 6.597], [2.779, 0.571, 6.427], [3.778, 1.606, 1.236], [7.405, 10.922, 4.532], [2.903, 4.497, 0.889], [4.448, 9.985, 3.255], [9.932, 10.948, 10.472], [2.995, 5.381, 8.109], [0.03, 7.046, 1.515], [10.445, 3.753, 8.212], [1.348, 3.326, 6.495], [6.866, 8.275, 2.321], [6.486, 4.664, 7.703], [1.452, 2.021, 2.669], [10.513, 9.397, 2.464]], "W": [[8.281, 10.183, 10.05], [5.128, 8.451, 9.55], [0.877, 8.367, 2.654], [4.613, 4.436, 7.971]], "Zn": [[6.608, 2.527, 6.029], [10.713, 10.807, 1.15], [4.782, 5.023, 0.504], [11.069, 1.594, 3.779], [6.369, 3.181, 2.661], [9.876, 10.227, 5.356], [2.938, 7.146, 7.21], [10.284, 2.222, 9.614], [5.563, 0.433, 3.743], [11.114, 2.484, 1.386], [4.458, 8.634, 4.838], [6.617, 6.426, 3.097], [7.498, 8.998, 3.958], [1.156, 4.603, 0.254], [9.974, 5.819, 2.489], [8.202, 1.114, 3.166]]}}, "run_times": ["r²SCAN response to a field in our DFT code, 4 runs (96 to 103 atoms): 27 to 35 s each on one H100."]}